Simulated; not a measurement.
{"formula": "TaNbMnRu", "space_group": "P4mm", "property": "relaxed structure and formation energy", "method": {"name": "r²SCAN", "program": "dft", "known_error": "On alloys and other crystals with few anions or none in our tests, it missed measured formation enthalpies by 0.05 eV per atom and volumes by 1.5% on average. Its competing phases and elements may have used any of our builds. Put on one zero, their energies agreed within 0.13 meV per atom in nine of ten, but about one magnetic run in fifty ended in another state."}, "notes": ["A learned potential took the relaxation's first steps, and DFT finished it. No distortion of lower symmetry was looked for, except any that an order of spins or orbitals brings, so the crystal may be unstable against one.", "The values with spin–orbit coupling rest on a further run, with no atom moved. All the others leave it out.", "The hull is built from a list of measured and predicted phases of these elements, in the same method. Most of those were relaxed by a learned potential and then loosely by DFT, which in a few left the potential's cell as it was.", "In our tests the cohesive energies of 22 transition metals missed by 0.4 eV per atom on average, and a compound carries its elements' errors in proportion.", "The states at the Fermi level are averaged over about 0.1 eV.", "Our list of phases has no other structure of this formula, so none was compared."], "structure": {"cell": {"a": 3.086, "c": 6.272}, "sites": [["Ta", "1a", 0, 0, 0], ["Nb", "1a", 0, 0, 0.4744], ["Mn", "1b", 0.5, 0.5, 0.235], ["Ru", "1b", 0.5, 0.5, 0.7449]], "relaxed_in": "r²SCAN", "before_relaxation": {"source": "a calculated one from the Alexandria database", "space_group": "P4mm", "cell": {"a": 3.084, "c": 6.408}, "sites": [["Ta", "1a", 0, 0, 0], ["Nb", "1a", 0, 0, 0.4734], ["Mn", "1b", 0.5, 0.5, 0.2324], ["Ru", "1b", 0.5, 0.5, 0.7463]]}}, "values": {"formation_energy_eV_per_atom": -0.199, "energy_above_hull_meV_per_atom": 63, "cohesive_energy_eV_per_atom": 6.18, "band_gap_eV": 0.0, "states_at_fermi_level_per_eV_per_atom": 0.44, "unenhanced_sommerfeld_coefficient_mJ_per_K2_per_mol_of_atoms": 1.05, "density_g_per_cm3": 11.95, "volume_Å3_per_atom": 14.94, "magnetic_order": "none", "formation_energy_with_spin_orbit_eV_per_atom": -0.206, "band_gap_with_spin_orbit_eV": 0.0, "states_at_fermi_level_with_spin_orbit_per_eV_per_atom": 0.44, "dimensions_of_bonding": 3, "is_polar": true, "nearest_neighbours_Å": {"Ta–Mn": 2.63, "Nb–Mn": 2.65, "Ta–Ru": 2.71}, "neighbours": {"Ta": "4 Mn at 2.63 Å, 4 Ru at 2.71 Å, 2 Nb at 2.98 and 3.30 Å and 4 Ta at 3.09 Å", "Nb": "4 Mn at 2.65 Å, 4 Ru at 2.76 Å, 2 Ta at 2.98 and 3.30 Å and 4 Nb at 3.09 Å", "Mn": "4 Ta at 2.63 Å, 4 Nb at 2.65 Å, 1 Ru at 3.07 Å and 4 Mn at 3.09 Å", "Ru": "4 Ta at 2.71 Å, 4 Nb at 2.76 Å, 1 Mn at 3.07 Å and 4 Ru at 3.09 Å"}, "lowest_mixture_of_other_formulas": [{"formula": "Ta2MnRu3", "space_group": "P4/mmm", "share_of_atoms": 0.353, "formation_energy_eV_per_atom": -0.429, "structure_is_from": "Alexandria"}, {"formula": "Nb3Ru", "space_group": "P4/mmm", "share_of_atoms": 0.294, "formation_energy_eV_per_atom": -0.247, "structure_is_from": "OQMD"}, {"formula": "TaMn", "space_group": "Pm-3m", "share_of_atoms": 0.265, "formation_energy_eV_per_atom": -0.131, "structure_is_by_analogy": true}, {"formula": "NbMn2", "space_group": "Ama2", "share_of_atoms": 0.088, "formation_energy_eV_per_atom": -0.037}], "energy_above_that_mixture_meV_per_atom": 63}, "notes_on_the_results": {"notes": ["The formation energy is relative to bcc Ta, bcc Nb, antiferromagnetic δ-Mn (lower in r²SCAN than its usual form) and hcp Ru.", "No lower state came from starting with parallel or opposed spins."]}, "run_times": {"relaxation_and_ground_state": ["The learned potential PET-OMat, first guess at the structure, which DFT may not use (4 atoms): 9 s on 4 vCPUs (AMD EPYC).", "r²SCAN single point, 16 runs: from 6 s (4 atoms, 810 k-points, light settings) to 42 s (8 atoms, 360 k-points, spin-polarised, light settings) on 4 vCPUs (AMD EPYC), summing to 5.6 min.", "r²SCAN single point (16 atoms, 256 k-points, spin-polarised, light settings): 34 s on 16 vCPUs (AMD EPYC).", "r²SCAN relaxation, 3 runs (4 atoms): from 13 s (576 k-points, 5 steps) to 47 s (512 k-points, spin-polarised, 11 steps) on 4 vCPUs (AMD EPYC), summing to 1.7 min.", "r²SCAN relaxation (4 atoms, 3,388 k-points, 7 steps): 21 s on 16 vCPUs (AMD EPYC).", "r²SCAN single point, 3 runs (4 atoms, spin-polarised, light settings): from 29 s (720 k-points) to 34 s (800 k-points) on 4 vCPUs (AMD EPYC), summing to 94 s.", "r²SCAN single point with band energies (4 atoms, 810 k-points, bands at 325 k-points): 16 s on 4 vCPUs (AMD EPYC).", "r²SCAN single point with density of states (4 atoms, 2,744 k-points): 23 s on 4 vCPUs (AMD EPYC).", "r²SCAN+SOC single point with density of states (4 atoms, 2,744 k-points): 26 s on 16 vCPUs (AMD EPYC).", "Together these used 60 vCPU-minutes."]}}